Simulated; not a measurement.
{"formula": "AgPbPuO5", "space_group": "C2/c", "property": "Bader charges", "method": {"name": "r²SCAN+U (U = 1 eV on Pu), with Bader's analysis of the density", "program": "our DFT code", "known_error": "In our tests on over 100 crystals, our DFT code's and VASP's mean charges of an element differed by 0.01 e in the median, and by about 0.3 e at most, in perchlorates, where our DFT code's match a calculation with all the electrons."}, "notes": ["Sites are numbered by element in the order of the structure's list, and are given only where an element's atoms differ by 0.05 e or more.", "A Bader charge is not an oxidation state: in a salt it's usually smaller, and in an alloy it also counts how the atoms share the space.", "Our own script averages the atoms' charges, and gives any maximum of the density on a bond between two like atoms of a non-metal or metalloid to those atoms.", "The values leave out spin–orbit coupling.", "The remaining notes are on the crystal's structure and ground state.", "The ground state's band edges weren't searched for again with spin–orbit coupling, so its gap with that may be too wide. The ground state's two gaps alone don't show whether spin–orbit coupling has inverted the bands.", "With spin–orbit coupling a gap in r²SCAN+U is usually too narrow, unless the bands are inverted, so it needn't be nearer the real one than the gap without.", "r²SCAN+U can choose the wrong magnetic order, or give one to a crystal that really has none."], "caution": "The crystal's structure or ground state is in some doubt; see the notes after the results.", "values": {"mean_charges_e": {"Ag": 0.74, "Pb": 1.49, "Pu": 2.73, "O": -0.99}, "charges_of_unlike_sites_e": {"O1": -1.1, "O2": -0.87, "O3": -1.06}, "mean_basin_volumes_Å3": {"Ag": 20.6, "Pb": 23.6, "Pu": 13.3, "O": 14.8}}, "structure": {"cell": {"a": 7.673, "b": 9.858, "c": 7.77, "beta": 113.19}, "sites": [["Ag", "4e", 0, 0.0061, 0.25], ["Pb", "4e", 0, 0.4565, 0.25], ["Pu", "4c", 0.25, 0.25, 0], ["O", "4e", 0, 0.6958, 0.25], ["O", "8f", 0.0981, 0.199, 0.1178], ["O", "8f", 0.218, 0.4516, 0.0665]], "relaxed_in": "r²SCAN+U (U = 1 eV on Pu)", "starting_structure": "a calculated one from the Alexandria database"}, "ground_state": {"method": "r²SCAN+U", "program": "our DFT code", "energy_above_hull_meV_per_atom": 163, "magnetic_order": "antiferromagnetic"}, "notes_on_the_results": {"notes": ["The basins leave out 3% of the cell, where the density is under 0.001 electrons per bohr³.", "The remaining notes are on the crystal's structure and ground state.", "The ground state's moments on plutonium are the spins alone, without the orbital moments that spin–orbit coupling brings. The real moments on plutonium, and their order, may be quite different, or they may vanish."]}, "run_times": {"this_property": ["Our DFT code, r²SCAN+U single point with Bader charges (32 atoms, 72 k-points, spin-polarised): 72 s on 16 vCPUs (Intel Xeon)."]}}